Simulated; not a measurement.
{"formula": "MgMnNi4", "space_group": "F-43m", "property": "electric field gradients and quadrupole couplings", "method": {"name": "r²SCAN", "program": "our DFT code", "known_error": "In our tests on 74 crystals, none a known magnet or with a U, 83 quadrupole couplings lay typically 10% from the measured ones, but small ones can be far off, and in four salts with nearly degenerate d orbitals Fe's Mössbauer splittings were mostly 1.6 to 3 times too large."}, "notes": ["The gradients are for atoms at rest. Vzz is the tensor's principal value of largest size. A coupling is the size of eQVzz/h, for the isotope's tabulated quadrupole moment Q (Stone, IAEA, INDC(NDS)-0833, 2021).", "The gradient at Ni is less sure than the known error says. In our repeats of gradients over 0.3 × 10²¹ V/m² that passed our other checks, our DFT code's and VASP's sizes differed by over a quarter at 17 of 48 sites of Ni and 12 of 44 of Ir, against 4% of all others.", "The gradients are those of the magnetic state, whose order, uneven filling of the orbitals or slight distortion can give a site a gradient or an asymmetry that the structure's symmetry forbids. Where it makes a site's atoms differ, the largest is given. An NQR line leaves out the hyperfine field of that order, which would split it.", "The remaining notes are on the crystal's structure and ground state.", "r²SCAN can give a metal moments that are too large, or that the real one lacks, and can choose the wrong order."], "structure": {"cell": {"a": 6.675}, "sites": [["Mg", "4a", 0, 0, 0], ["Mn", "4c", 0.25, 0.25, 0.25], ["Ni", "16e", 0.625, 0.625, 0.625]], "relaxed_in": "r²SCAN", "starting_structure": "a calculated one from the Alexandria database"}, "values": {"sites": {"Mg": {"Vzz_1e21_V_per_m2": 0.0}, "Mn": {"Vzz_1e21_V_per_m2": 0.0}, "Ni": {"Vzz_1e21_V_per_m2": -1.22, "asymmetry": 0.0, "Vzz_axis": "along ⟨111⟩", "isotope": "61Ni", "quadrupole_coupling_size_MHz": 4.79, "highest_NQR_line_MHz": 2.4}}}, "ground_state": {"method": "r²SCAN", "program": "our DFT code", "energy_above_hull_meV_per_atom": 36, "magnetic_order": "ferromagnetic"}, "notes_on_the_results": {"notes": ["Among the atoms of Ni, Vzz lies along 4 different directions.", "By Löwdin's projections, Ni's d orbitals hold 8.91 electrons, and dxy + dx²−y² − (dxz + dyz)/2 − dz² is +0.14, with z along the axis of Vzz. These counts move charge from anions to cations, so they compare only between sites with like neighbours, and to about 0.03 electron. A positive imbalance makes Vzz more positive, but uneven p orbitals, which aren't counted, often outweigh it."]}, "run_times": {"this_property": ["Our DFT code, r²SCAN single point with electric field gradients, 2 runs (6 atoms, spin-polarised): 69 s (14×14×14 k-mesh) and 1.9 min (17×17×17 k-mesh) on 4 vCPUs (AMD EPYC).", "Our DFT code, r²SCAN single point (6 atoms, 11×11×11 k-mesh, spin-polarised): 54 s on 4 vCPUs (AMD EPYC).", "Together these used 16 vCPU-minutes."]}}